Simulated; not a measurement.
{"formula": "RbAuZrTe3", "space_group": "P2_1/m", "property": "relaxed structure and formation energy", "method": {"name": "r²SCAN+rVV10", "program": "dft"}, "notes": ["The values with spin–orbit coupling rest on a further run, with no atom moved. All the others leave it out.", "The hull is built from a list of measured and predicted phases of these elements, in the same method. Most of those were relaxed by a learned potential and then loosely by DFT, which in a few left the potential's cell as it was.", "In our tests the cohesive energies of 22 transition metals missed by 0.4 eV per atom on average, and a compound carries its elements' errors in proportion.", "A label such as Te1 counts that element's sites, in the structure's order.", "The formation energy is relative to bcc Rb, fcc Au, ω-Zr (lower in r²SCAN+rVV10 than its usual form) and trigonal Te.", "Our list of phases has no other structure of this formula, so none was compared.", "Its two gaps alone don't show whether spin–orbit coupling has inverted the bands.", "Without spin–orbit coupling, a narrow gap in r²SCAN+rVV10 of a compound of Sb, Te, Hg or Tl can be too wide as well as too narrow."], "caution": "Some of these results are doubtful; see the notes after them.", "structure": {"cell": {"a": 8.987, "b": 4.203, "c": 10.866, "beta": 112.52}, "sites": [["Rb", "2e", 0.239, 0.25, 0.2134], ["Au", "2e", 0.4159, 0.25, 0.8898], ["Zr", "2e", 0.7974, 0.25, 0.3281], ["Te", "2e", 0.4114, 0.25, 0.6384], ["Te", "2e", 0.7609, 0.25, 0.0576], ["Te", "2e", 0.9544, 0.25, 0.6262]], "relaxed_in": "r²SCAN+rVV10", "before_relaxation": {"source": "a calculated one from the Alexandria database", "space_group": "P2_1/m", "cell": {"a": 9.271, "b": 4.239, "c": 11.08, "beta": 113.62}, "sites": [["Rb", "2e", 0.2422, 0.25, 0.2209], ["Au", "2e", 0.4122, 0.25, 0.8906], ["Zr", "2e", 0.7989, 0.25, 0.3258], ["Te", "2e", 0.4031, 0.25, 0.6402], ["Te", "2e", 0.7578, 0.25, 0.0565], ["Te", "2e", 0.9569, 0.25, 0.6238]]}}, "values": {"formation_energy_eV_per_atom": -0.923, "energy_above_hull_meV_per_atom": 0, "cohesive_energy_eV_per_atom": 3.95, "band_gap_eV": 0.16, "gap_is_direct": false, "least_direct_gap_eV": 0.26, "density_g_per_cm3": 6.63, "volume_Å3_per_atom": 31.59, "magnetic_order": "none", "formation_energy_with_spin_orbit_eV_per_atom": -0.916, "band_gap_with_spin_orbit_eV": 0.07, "least_direct_gap_with_spin_orbit_eV": 0.18, "dimensions_of_bonding": 3, "is_polar": false, "nearest_neighbours_Å": {"Au–Te": 2.72, "Zr–Te": 2.83, "Rb–Te": 3.58}, "neighbours": {"Rb": "8 Te at 3.58 to 4.27 Å, 2 Rb at 4.20 Å and 2 Au at 4.24 Å", "Au": "4 Te (1 at 2.72, 2 at 2.82 and 1 at 2.93 Å), 2 Au at 3.11 Å and 2 Zr at 3.20 Å [AuTe₄ tetrahedron, angles 96 to 115°]", "Zr": "6 Te at 2.83 to 3.00 Å and 2 Au at 3.20 Å [ZrTe₆ octahedron, angles 79 to 108°]", "Te1": "1 Au at 2.72 Å, 2 Zr at 2.93 Å and 3 Rb (2 at 3.61 and 1 at 4.27 Å)", "Te2": "3 Au (2 at 2.82 and 1 at 2.93 Å), 1 Zr at 2.83 Å and 3 Rb (2 at 3.62 and 1 at 3.97 Å)", "Te3": "3 Zr (2 at 2.96 and 1 at 3.00 Å) and 2 Rb at 3.58 Å"}, "lowest_mixture_of_other_formulas": [{"formula": "ZrTe2", "space_group": "P-3m1", "share_of_atoms": 0.5, "formation_energy_eV_per_atom": -1.057, "structure_is_from": "the Materials Project"}, {"formula": "RbAuTe", "space_group": "Pmma", "share_of_atoms": 0.5, "formation_energy_eV_per_atom": -0.741, "structure_is_from": "the Materials Project"}], "energy_above_that_mixture_meV_per_atom": -24}, "notes_on_the_results": {"notes": ["DFT reaches this structure both by itself and after a learned potential has taken the relaxation's first steps. No distortion of lower symmetry was looked for, except any that an order of spins or orbitals brings, so the crystal may be unstable against one.", "With a gap as narrow as this crystal's, r²SCAN+rVV10 can put the wrong valley lowest, as it does in Ge.", "Through its 4 Te, Au shares edges with 2 Au and 2 Zr, and corners with 2 Au (Au–Te–Au 96°) and 1 Zr. Through its 6 Te, Zr shares edges with 2 Au and 4 Zr, and a corner with 1 Au. That count leaves out Rb.", "No moments survive from a start with parallel spins.", "The band gap is indirect, from Γ to the zone-boundary point k = (0, 0, 0.5). The least direct gap lies at a point near k = (0.01, 0, −0.15). Here k is in the reciprocal axes of the conventional cell."], "on_the_method": {"known_error": "On compounds with a large volume per atom in our tests, it missed measured formation enthalpies by 0.06 eV per atom and volumes by 1.7% on average. Its competing phases and elements may have used any of our builds. Put on one zero, their energies agreed within 0.13 meV per atom in nine of ten, but about one magnetic run in fifty ended in another state."}}, "run_times": {"relaxation_and_ground_state": ["The learned potential PET-MAD, first guess at the structure, which DFT may not use (12 atoms): 13 s on 4 vCPUs (AMD EPYC).", "r²SCAN+rVV10 single point, 5 runs (12 atoms): from 12 s (36 k-points, spin-polarised, light settings) to 45 s (30 k-points, spin-polarised) on 4 vCPUs, summing to 2.5 min.", "r²SCAN+rVV10 single point, 3 runs (12 atoms): from 8 s (120 k-points) to 12 s (144 k-points) on 16 vCPUs (AMD EPYC), summing to 30 s.", "r²SCAN+rVV10 relaxation, 2 runs (12 atoms, 7 steps): 12 s (30 k-points) and 23 s (63 k-points) on 16 vCPUs.", "r²SCAN+rVV10 single point with band energies, 3 runs (12 atoms, 60 k-points): from 7 s (bands at 10 k-points) to 16 s (bands at 120 k-points) on 16 vCPUs (AMD EPYC), summing to 31 s.", "r²SCAN+rVV10+SOC single point with band energies, 2 runs (12 atoms, 36 k-points): 12 s (bands at 13 k-points) and 29 s (with a search for the band edges over many further k-points) on 16 vCPUs.", "Together these used 47 vCPU-minutes."]}}